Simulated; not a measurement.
{"formula": "C6H6N2O4S", "space_group": "P2_1", "property": "spontaneous polarisation and its reversal", "method": {"name": "r²SCAN+rVV10, with a search for a non-polar structure from which the Berry phase could be followed, at 0 K", "program": "The DFT code, with our own scripts for that search", "known_error": "The error of these figures isn't known, since our tests against measurement counted no such run."}, "notes": ["References were sought only in the crystal's primitive cell. An antipolar order that needs a larger cell wasn't tried, and could lie far lower, even below the crystal.", "The search can miss a real ferroelectric, as in our tests it did NaNO₂, which reverses by turning its groups.", "The remaining notes are on the crystal's structure and ground state.", "In a crystal of molecules, the gap in r²SCAN+rVV10 was typically 35 to 45% narrower than by G₀W₀ in our tests."], "caution": "Some of these results are doubtful; see the notes after them.", "values": {"spontaneous_polarisation_μC_per_cm2": null, "switching_barrier_upper_bound_meV_per_atom": null, "polar_well_depth_upper_bound_meV_per_atom": null, "ideal_switching_field_upper_bound_MV_per_cm": null}, "structure": {"cell": {"a": 6.777, "b": 7.993, "c": 7.457, "beta": 108.54}, "sites": [["C", "2a", 0.0283, 0, 0.2886], ["C", "2a", 0.084, 0.3004, 0.31], ["C", "2a", 0.1027, 0.8185, 0.8348], ["C", "2a", 0.1473, 0.1391, 0.37], ["C", "2a", 0.1587, 0.5233, 0.8564], ["C", "2a", 0.2259, 0.6835, 0.9198], ["H", "2a", 0.0806, 0.875, 0.3372], ["H", "2a", 0.1747, 0.4094, 0.3725], ["H", "2a", 0.2526, 0.4155, 0.9186], ["H", "2a", 0.3706, 0.7043, 0.0323], ["H", "2a", 0.4122, 0.7193, 0.6122], ["H", "2a", 0.4456, 0.5061, 0.6421], ["O", "2a", 0.0649, 0.1056, 0.8135], ["O", "2a", 0.3331, 0.0055, 0.0295], ["O", "2a", 0.3913, 0.9527, 0.6346], ["O", "2a", 0.4296, 0.2608, 0.6638], ["N", "2a", 0.172, -0.0113, 0.8971], ["N", "2a", 0.4312, 0.6069, 0.5551], ["S", "2a", 0.3917, 0.1134, 0.547]], "relaxed_in": "r²SCAN+rVV10", "starting_structure": "one from the Crystallography Open Database, whose cell is measured, but whose atoms' places may be assumed or poorly refined"}, "ground_state": {"method": "r²SCAN+rVV10", "program": "dft", "energy_above_hull_meV_per_atom": 393, "magnetic_order": "none"}, "notes_on_the_results": {"notes": ["This run failed a check, so its figures are only in these notes, as calculated, and aren't given as values. The non-polar structure that was found is so distant that, without a firm path to it, it says little of the polar well.", "No polarisation or barrier is given. The reference is a non-polar structure halfway to the reversed crystal, but it has no gap, or one under 0.15 eV, in r²SCAN+rVV10 (whose gaps are usually too narrow). Each atom is taken straight to a nearby place of its kind in the reversed copy, so routes on which a group turns far, and most on which layers slide, aren't tried.", "Relaxed with its symmetry held, the reference has space group Cmcm, and came out 317 meV per atom above the crystal.", "With its own axes and origin, it has a = 6.757 Å, b = 12.84 Å and c = 8.775 Å, with C at 8g (0.2076, 0.095, 0.25), C at 16h (0.1027, 0.0975, 0.1133), H at 8f (0, 0.4201, 0.1496), H at 16h (0.1817, 0.0984, 0.0064), O at 8f (0, 0.3702, 0.594), O at 8g (0.1624, 0.811, 0.25), N at 4c (0, 0.4592, 0.25), N at 4c (0, 0.8481, 0.25) and S at 4c (0, 0.5873, 0.25).", "The reference lies so high that it says little of how firmly the crystal is polar, and no depth is given for the polar well.", "The search found only far references, which take a large shear, or a shift of over 1.2 Å for some atom or 0.56 Å as a root mean square. A real crystal may well not switch by so long a route.", "The remaining notes are on the crystal's structure and ground state.", "Its volume ends 7% smaller than in the measured structure from which it began. The calculation leaves out thermal and zero-point expansion."]}, "run_times": {"this_property": ["The learned potential PET-OMat, screening of polarisation-switching paths (38 atoms, 2 paths): 54 s on 4 vCPUs (Intel Xeon).", "r²SCAN+rVV10 relaxation, 6 runs (38 atoms): from 10 s (240 k-points, 2 steps) to 71 s (36 k-points, 20 steps) on 16 vCPUs, summing to 3.6 min.", "Together these used 61 vCPU-minutes."]}}